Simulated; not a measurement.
{"formula": "MnRhSe2", "space_group": "Pmm2", "property": "orbital make-up of the electronic states", "method": {"name": "r²SCAN+rVV10, with Löwdin's projections of the states", "program": "our DFT code", "known_error": "In our tests on 61 crystals, our DFT code and VASP agreed within 0.05 eV on a centre and 1 point on a share nine times in ten, but another choice of orbitals often changes a share by 10 to 60% of itself, and typically moves a centre by 0.1 eV, or by 0.3 for an early metal's d and 0.7 for a metal's p."}, "notes": ["Our DFT code projects the states on free atoms' orbitals, made orthogonal by Löwdin's method, and our own script averages over energy, so counts and shares are approximate.", "A shell's centre is the mean energy of the middle 80% of its filled states, over all its element's atoms, and its marks are the means around their 10% and 90% points. Its count includes its share of the bonds, so a formally empty shell has one too.", "Energies are from the Fermi level, and states are counted down to −12 eV, or −17 for Se 4p. A shell may have gaps between its marks, so its centre is a mean and needn't be a level. Weight in a distant band can pull a mark far out, and the centre too.", "Densities of states are of both spins, and are converged to about 5%, except beside narrow peaks and in dips. Those at the Fermi level are averaged over about 0.1 eV, so beside a steep edge they take in its tail.", "The rest of the states lies in shells that aren't named, such as most elements' outer s, or in no orbital, as between the atoms. Most metals' empty p shells aren't projected on, so their neighbours' counts and shares take in part of that weight.", "These states are calculated without spin–orbit coupling, which would split Se 4p.", "The remaining notes are on the crystal's structure and ground state.", "Without a U, r²SCAN+rVV10 can turn an insulating sulfide or selenide with moments into a metal, as r²SCAN did GaV₄S₈ in our tests, though most such metals had no gap in HSE06 either.", "r²SCAN+rVV10 can give a metal moments that are too large, or that the real one lacks, and can choose the wrong order."], "values": {"filled_shells": {"Mn 3d": {"electrons_per_atom": 5.5, "centre_eV": -2.86, "lower_mark_eV": -4.9, "upper_mark_eV": -0.9}, "Rh 4d": {"electrons_per_atom": 8.2, "centre_eV": -2.8, "lower_mark_eV": -5.2, "upper_mark_eV": -0.6}, "Se 4p": {"electrons_per_atom": 4.4, "centre_eV": -4.03, "lower_mark_eV": -5.8, "upper_mark_eV": -1.0}}, "states_at_the_fermi_level_per_eV_per_atom": 0.74, "mean_states_per_eV_per_atom_in_ranges_from_the_fermi_level": {"−1.5 to 0 eV": 0.68, "−0.3 to 0 eV": 0.81, "0 to 0.3 eV": 0.65, "0 to 1.5 eV": 0.5}, "shares_at_the_fermi_level_percent": {"Rh 4d": 40, "Se 4p": 37, "Mn 3d": 18, "the rest": 5}, "states_at_the_fermi_level_per_eV_per_atom_of_its_element": {"Mn 3d": 0.55, "Rh 4d": 1.18, "Se 4p": 0.54}}, "structure": {"cell": {"a": 3.805, "b": 3.963, "c": 5.451}, "sites": [["Mn", "1a", 0, 0, 0], ["Rh", "1d", 0.5, 0.5, 0.0181], ["Se", "1b", 0, 0.5, 0.7356], ["Se", "1c", 0.5, 0, 0.2898]], "relaxed_in": "r²SCAN+rVV10", "starting_structure": "a calculated one from the Alexandria database"}, "ground_state": {"method": "r²SCAN+rVV10", "program": "our DFT code", "energy_above_hull_meV_per_atom": 244, "magnetic_order": "antiferromagnetic"}, "notes_on_the_results": {"notes": ["Within 1.5 eV of the Fermi level the density of states, per eV and atom and averaged over about 0.1 eV, is highest (0.83) at −0.10 eV. Within 1.5 eV of the Fermi level it is lowest (0.097) at the upper end of that range.", "The remaining notes are on the crystal's structure and ground state.", "The crystal's relaxation began in space group Pm with 4 atoms in the primitive cell, and ended within 0.03 Å of the higher symmetry of space group Pmm2."]}, "run_times": {"this_property": ["Our DFT code, r²SCAN+rVV10 single point with density of states (8 atoms, 315 k-points, 1,836-point k-mesh for the density of states, spin-polarised): 53 s on 16 vCPUs (AMD EPYC)."]}}